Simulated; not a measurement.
{"material": "amorphous Ge₅₀As₁₄Te₂₆Se₁₀", "family": "selector and phase-change alloys", "design": {"base": "Ge", "second": "Te", "second_percent": 26, "third": "As", "third_percent": 14, "fourth": "Se", "fourth_percent": 10}, "nominal_atomic_percent": {"As": 14.0, "Ge": 50.0, "Se": 10.0, "Te": 26.0}, "method": "One cell of this glass, which learned potentials quenched from the melt and DFT then relaxed. One cell's values scatter about the glass's. The melts were cooled under a load, which was chosen to bring six trial glasses near their measured densities. So fast a quench leaves more disorder than a real glass has, and the composition may really crystallise or unmix. VASP then calculated the cells in r²SCAN+rVV10 at one k-point, without spin. A cell counts as relaxed if no force is over 0.15 eV/Å. A learned potential proposes how the ions follow a strain or a field, and directions in which it slides are pinned. That can leave one cell's modulus a fifth too high. The moduli are Voigt's averages, an upper bound. Neighbours are counted within 0.4 Å of the sum of their covalent radii but not across four-membered rings, and their means are over the atoms. The mean bond length averages each kind of bond's median. The formation energy is from the elements' crystals and molecules, whose runs had their own cutoff and k-meshes, with no correction. The electrons' responses are plain r²SCAN's. The spectrum is of independent electrons on a finer mesh, with the empty bands raised by HSE06's shift. Tauc's line is fitted where α is 100,000 to 400,000 per cm. The index is at 1550 nm, from that spectrum alone. The index leaves out the defects' absorption, below the Tauc gap or under 0.25 eV in r²SCAN. A nearly gapless cell's index can be a fifth from the others'.", "check_against_measurements": {"summary": "Against measurements on chalcogenide films and glasses, this method's mean error, and its root-mean-square error in a change, were: density 3% low and 4% (32 cases, and 1 with no value); Young's modulus 14% low and 20% (32 cases); index 7% high and 11% (18 cases); dielectric constant κ 4% high and 24% (8 cases, and 2 with no value); Tauc gap 22% low and 29% (27 cases). Over amorphous materials of all sorts, they were 1% high and 2% for 50 bond lengths, and 1% high and 13% for 53 coordination numbers. Between like materials the Tauc gap did no better than predicting no change. There were too few cases to judge dielectric constant κ. No formation energy or thermal conductivity was compared.", "properties": {"density": {"bar": "met", "least_change_taken_as_resolved": "10%"}, "Young's modulus": {"bar": "missed, with an error in a change of 20%, against a bar of 13% and 44% for predicting no change", "least_change_taken_as_resolved": "22%"}, "refractive index": {"bar": "missed, with an error in a change of 11%, against a bar of 3.5% and 22% for predicting no change", "least_change_taken_as_resolved": "13%"}, "mean bond length": {"bar": "missed, with an error in a change of 2.7% among films, against a bar of 2% and 22% for predicting no change", "least_change_taken_as_resolved": "4%"}, "mean coordination number": {"bar": "missed, with an error in a change of 13% (15% among films), against a bar of 10% and 69% for predicting no change", "least_change_taken_as_resolved": "17%"}}, "failed": {"Tauc gap, between like materials": "an error in a change of 29%, against a bar of 9% and 24% for predicting no change"}}, "atoms_in_the_cell": {"As": 14, "Ge": 50, "Se": 10, "Te": 26}, "density_g_per_cm3": 5.22, "youngs_modulus_gpa": 36.64, "mean_coordination": 3.16, "mean_bond_length_angstrom": 2.554, "formation_energy_ev_per_atom": 0.056, "bulk_modulus_gpa": 26.092, "shear_modulus_gpa": 14.471, "failures": [], "structure_from_the_learned_potential": {"cubic_cell_side_angstrom": 14.133, "positions_angstrom": {"As": [[1.798, 9.505, 12.638], [1.7, 13.403, 10.117], [4.752, 1.35, 12.256], [13.192, 0.838, 12.725], [11.211, 7.341, 2.461], [8.148, 3.045, 11.036], [11.71, 10.318, 4.572], [11.049, 9.951, 8.791], [13.798, 12.068, 10.572], [4.408, 3.127, 10.566], [11.312, 12.686, 5.171], [8.968, 8.36, 2.193], [8.622, 4.3, 2.133], [5.675, 13.886, 10.668]], "Ge": [[10.473, 2.107, 11.545], [8.504, 5.629, 11.43], [12.422, 8.228, 0.447], [2.509, 12.1, 2.815], [0.902, 9.999, 10.398], [12.741, 4.992, 11.877], [3.885, 2.363, 8.187], [0.584, 13.646, 2.383], [1.737, 9.807, 2.192], [9.67, 10.506, 3.215], [2.123, 6.499, 4.214], [6.681, 4.331, 0.553], [10.81, 0.042, 9.788], [9.015, 1.853, 2.307], [2.024, 3.165, 10.846], [8.812, 7.0, 9.191], [10.619, 5.86, 12.834], [12.246, 13.403, 2.906], [0.43, 1.27, 10.71], [2.511, 5.199, 2.069], [3.192, 11.711, 12.568], [7.83, 0.489, 4.018], [7.23, 1.236, 9.431], [8.106, 12.195, 0.542], [10.64, 9.148, 6.473], [5.579, 8.27, 7.771], [9.15, 1.471, 5.876], [7.897, 12.302, 3.117], [2.843, 9.949, 8.872], [4.779, 3.972, 2.186], [5.842, 3.805, 4.561], [4.262, 12.948, 4.481], [9.054, 0.257, 8.076], [12.122, 12.193, 8.777], [4.002, 6.964, 5.891], [0.631, 3.74, 2.994], [2.222, 6.841, 12.8], [3.37, 12.263, 6.713], [13.472, 3.185, 13.424], [12.646, 3.517, 1.613], [5.57, 10.292, 1.05], [11.441, 1.628, 2.696], [8.406, 7.332, 4.424], [0.557, 6.275, 10.92], [6.852, 2.41, 13.074], [9.988, 5.364, 4.785], [8.841, 10.871, 9.159], [10.767, 5.213, 1.157], [5.418, 1.133, 4.241], [6.802, 12.516, 12.405]], "Se": [[10.921, 8.256, 12.73], [8.3, 9.189, 5.978], [4.676, 11.505, 8.568], [7.434, 9.051, 9.783], [3.993, 12.247, 0.836], [5.895, 1.358, 7.418], [13.147, 12.89, 6.714], [3.772, 7.88, 9.427], [1.347, 4.758, 9.237], [7.978, 12.328, 7.456]], "Te": [[11.592, 2.171, 5.266], [5.863, 10.919, 4.06], [4.68, 1.412, 1.702], [1.968, 3.713, 13.367], [14.044, 10.41, 0.157], [9.315, 12.172, 11.371], [5.9, 6.654, 3.942], [11.544, 3.848, 9.701], [1.2, 14.126, 14.006], [6.628, 6.397, 13.127], [10.972, 11.805, 1.204], [6.546, 5.857, 8.378], [11.315, 6.658, 6.773], [3.704, 8.366, 1.363], [5.462, 10.245, 12.179], [8.724, 0.717, 14.072], [1.987, 0.253, 7.622], [0.113, 5.054, 5.197], [1.843, 10.175, 6.469], [8.146, 3.899, 6.264], [0.157, 6.409, 0.383], [3.72, 4.217, 6.066], [13.01, 1.714, 8.581], [1.104, 1.378, 4.104], [0.346, 8.381, 3.797], [13.766, 8.067, 9.279]]}}, "structure_relaxed_by_dft": {"cubic_cell_side_angstrom": 14.087, "positions_angstrom": {"As": [[1.784, 9.44, 12.652], [1.641, 13.302, 10.283], [4.749, 1.303, 12.231], [13.055, 0.811, 12.743], [11.157, 7.374, 2.381], [8.128, 2.938, 10.943], [11.613, 10.366, 4.573], [10.983, 9.961, 8.795], [13.671, 11.964, 10.64], [4.419, 3.132, 10.586], [11.266, 12.748, 5.154], [8.925, 8.418, 2.121], [8.552, 4.278, 2.113], [5.501, 13.774, 10.593]], "Ge": [[10.498, 2.036, 11.396], [8.507, 5.542, 11.249], [12.331, 8.218, 0.335], [2.477, 12.038, 2.915], [0.886, 9.935, 10.402], [12.68, 4.936, 11.866], [3.751, 2.487, 8.186], [0.619, 13.624, 2.388], [1.614, 9.767, 2.289], [9.621, 10.556, 3.17], [2.099, 6.594, 4.222], [6.696, 4.282, 0.43], [10.831, 0.12, 9.6], [8.99, 1.84, 2.287], [2.036, 3.105, 10.879], [8.802, 6.977, 9.02], [10.521, 5.753, 12.786], [12.268, 13.389, 2.91], [0.373, 1.26, 10.737], [2.555, 5.321, 2.046], [3.238, 11.585, 12.627], [7.714, 0.54, 3.992], [7.119, 1.14, 9.378], [8.061, 12.119, 0.491], [10.598, 9.187, 6.475], [5.573, 8.263, 7.729], [9.054, 1.53, 5.83], [7.797, 12.291, 3.094], [2.79, 9.823, 8.839], [4.795, 3.988, 2.088], [6.031, 4.009, 4.445], [4.231, 12.965, 4.535], [8.983, 0.275, 8.001], [12.105, 12.179, 8.756], [4.077, 7.033, 5.786], [0.687, 3.75, 2.976], [2.249, 6.799, 12.713], [3.345, 12.21, 6.744], [13.396, 3.152, 13.446], [12.584, 3.574, 1.672], [5.584, 10.197, 1.172], [11.415, 1.626, 2.673], [8.507, 7.327, 4.364], [0.533, 6.211, 10.91], [6.895, 2.296, 13.001], [10.137, 5.362, 4.711], [8.765, 10.872, 9.137], [10.698, 5.216, 1.165], [5.29, 1.244, 4.262], [6.689, 12.366, 12.346]], "Se": [[10.835, 8.164, 12.576], [8.245, 9.01, 6.074], [4.676, 11.312, 8.515], [7.424, 8.988, 9.739], [3.994, 12.158, 0.978], [5.857, 1.561, 7.402], [13.134, 12.904, 6.693], [3.703, 7.721, 9.295], [1.361, 4.687, 9.245], [7.988, 12.27, 7.338]], "Te": [[11.55, 2.125, 5.248], [5.823, 10.883, 4.147], [4.61, 1.429, 1.675], [1.944, 3.614, 13.411], [13.876, 10.402, 0.136], [9.226, 12.173, 11.336], [5.986, 6.745, 3.787], [11.492, 3.882, 9.621], [1.189, 13.982, 13.928], [6.601, 6.324, 12.913], [11.02, 11.783, 1.198], [6.487, 5.825, 8.394], [11.637, 6.798, 6.469], [3.628, 8.332, 1.504], [5.41, 10.01, 12.3], [8.785, 0.647, 14.02], [1.991, 0.131, 7.822], [0.372, 4.851, 5.32], [1.757, 10.162, 6.447], [8.249, 4.02, 6.3], [0.147, 6.415, 0.349], [3.891, 4.332, 5.921], [12.992, 1.748, 8.524], [1.138, 1.404, 4.113], [0.147, 8.309, 3.829], [13.652, 8.006, 9.296]]}}, "run_times": ["melt and quench on a learned NEP in LAMMPS, and an anneal on PET-MAD-S 1.6, 6 runs (100 atoms): 1,113 to 1,326 s each on 4 vCPUs (AMD EPYC).", "r²SCAN+rVV10 relaxation in VASP, 6 runs (100 atoms): 490 to 1,081 s each on 16 vCPUs (AMD EPYC, Intel Xeon).", "r²SCAN response to a field in VASP, 3 runs (100 atoms): 1,694 to 3,841 s each on 16 vCPUs (AMD EPYC, Intel Xeon).", "r²SCAN+rVV10 force constants in VASP, 3 runs (100 atoms): 385 to 641 s each on 16 vCPUs (AMD EPYC, Intel Xeon).", "r²SCAN+rVV10 elastic constants in VASP, 6 runs (100 atoms): 614 to 962 s each on 16 vCPUs (AMD EPYC, Intel Xeon).", "HSE06 levels in VASP, 4 runs (100 atoms): 155 to 221 s each on 16 vCPUs (AMD EPYC, Intel Xeon).", "r²SCAN optical spectrum in VASP, 4 runs (100 atoms): 437 to 682 s each on 16 vCPUs (AMD EPYC).", "r²SCAN response to a field in VASP, with no result: 71 s on 16 vCPUs (Intel Xeon)."]}